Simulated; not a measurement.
{"formula": "KNaReH9", "space_group": "Pnma", "property": "relaxed structure and formation energy", "method": {"name": "r²SCAN", "program": "dft", "known_error": "On compounds other than oxides and halides in our tests, it missed measured formation enthalpies by 0.06 eV per atom and volumes by 1.6% on average. Its competing phases and elements may have used one too. Put on one zero, their energies agreed within 0.13 meV per atom in nine of ten, but about one magnetic run in fifty ended in another state."}, "notes": ["A learned potential took the relaxation's first steps, and DFT finished it. No distortion of lower symmetry was looked for, except any that an order of spins or orbitals brings, so the crystal may be unstable against one.", "The values with spin–orbit coupling rest on a further run, with no atom moved. All the others leave it out.", "The hull is built from a list of measured and predicted phases of these elements, in the same method. Most of those were relaxed by a learned potential and then loosely by DFT, which in a few left the potential's cell as it was.", "In our tests the cohesive energies of 22 transition metals missed by 0.4 eV per atom on average, and a compound carries its elements' errors in proportion.", "The formation energy leaves out zero-point energy, which matters with so much hydrogen.", "A label such as H1 counts that element's sites, in the structure's order.", "The formation energy is relative to bcc K, bcc Na, hcp Re and H₂ molecules.", "Our list of phases has no other structure of this formula, so none was compared.", "The gap in r²SCAN is typically 20 to 30% too narrow, by our tests.", "With spin–orbit coupling a gap in r²SCAN is usually too narrow, so it needn't be nearer the real one than the gap without."], "values": {"formation_energy_eV_per_atom": -0.315, "energy_above_hull_meV_per_atom": 0, "cohesive_energy_eV_per_atom": 2.86, "band_gap_eV": 5.91, "gap_is_direct": false, "least_direct_gap_eV": 5.94, "density_g_per_cm3": 3.45, "volume_Å3_per_atom": 10.31, "magnetic_order": "none", "formation_energy_with_spin_orbit_eV_per_atom": -0.308, "band_gap_with_spin_orbit_eV": 5.69, "least_direct_gap_with_spin_orbit_eV": 5.73, "dimensions_of_bonding": 3, "is_polar": false, "nearest_neighbours_Å": {"Re–H": 1.66, "Na–H": 2.39, "K–H": 2.75}, "neighbours": {"K": "16 H at 2.75 to 3.13 Å", "Na": "11 H at 2.39 to 2.81 Å", "Re": "9 H at 1.66 to 1.70 Å [ReH₉ tricapped trigonal prism]", "H1": "1 Re at 1.67 Å and 3 K (2 at 2.93 and 1 at 3.13 Å)", "H2": "1 Re at 1.68 Å and 2 Na at 2.73 Å", "H3": "1 Re at 1.66 Å, 1 Na at 2.81 Å and 2 K at 2.92 Å", "H4": "1 Re at 1.70 Å, 2 Na at 2.39 and 2.44 Å and 1 K at 2.75 Å", "H5 and H6": "1 Re at 1.69 to 1.70 Å, 1 Na at 2.39 to 2.45 Å and 2 K at 2.77 to 2.92 Å"}, "shortest_distances_of_other_pairs_Å": {"Na–Re": 3.34, "K–Re": 3.65, "Na–Na": 3.93, "K–Na": 3.99}, "lowest_mixture_of_other_formulas": [{"formula": "K2ReH9", "space_group": "P-62m", "share_of_atoms": 0.5, "formation_energy_eV_per_atom": -0.326, "structure_is_from": "the Materials Project"}, {"formula": "Na2ReH9", "space_group": "Pnma", "share_of_atoms": 0.5, "formation_energy_eV_per_atom": -0.275, "structure_is_by_analogy": true}], "energy_above_that_mixture_meV_per_atom": -14}, "structure": {"cell": {"a": 9.122, "b": 5.386, "c": 10.078}, "sites": [["K", "4c", 0.0313, 0.25, 0.1734], ["Na", "4c", 0.1337, 0.25, 0.5748], ["Re", "4c", 0.2698, 0.25, 0.8826], ["H", "4c", 0.088, 0.25, 0.8667], ["H", "4c", 0.3383, 0.25, 0.0372], ["H", "4c", 0.3752, 0.25, 0.7484], ["H", "8d", 0.0973, 0.5299, 0.394], ["H", "8d", 0.1909, 0.0212, 0.9737], ["H", "8d", 0.2172, 0.0283, 0.7732]], "relaxed_in": "r²SCAN", "before_relaxation": {"source": "a calculated one from the Materials Project", "space_group": "Pnma", "cell": {"a": 9.13, "b": 5.395, "c": 10.041}, "sites": [["K", "4c", 0.0284, 0.25, 0.1752], ["Na", "4c", 0.1354, 0.25, 0.5757], ["Re", "4c", 0.2702, 0.25, 0.8838], ["H", "4c", 0.0886, 0.25, 0.8648], ["H", "4c", 0.3358, 0.25, 0.0403], ["H", "4c", 0.3777, 0.25, 0.7502], ["H", "8d", 0.0966, 0.5308, 0.3972], ["H", "8d", 0.1896, 0.0215, 0.9742], ["H", "8d", 0.2198, 0.0281, 0.7734]]}}, "notes_on_the_results": {"notes": ["Through its 11 H, Na shares faces with 3 Re, edges with 2 Na and 1 Re, and corners with 2 Na. Through its 9 H, Re shares faces with 3 Na, and an edge with 1 Na. That count leaves out K.", "The relaxed crystal is itself among the listed phases, one from the Materials Project, and the Materials Project or the COD lists a sample in its space group.", "No moments survive from a start with parallel spins.", "The band gap is indirect, from the zone-boundary point k = (0, 0.5, 0) to a point near k = (0, 0, 0.43). The least direct gap lies at Γ. Here k is in the reciprocal axes of the conventional cell."]}, "run_times": {"relaxation_and_ground_state": ["The learned potential PET-MAD, first guess at the structure, which DFT may not use (48 atoms): 29 s on 4 vCPUs (AMD EPYC).", "r²SCAN single point, 2 runs (48 atoms): 12 s (90 k-points) and 13 s (24 k-points, spin-polarised) on 16 vCPUs (AMD EPYC).", "r²SCAN single point (48 atoms, 12 k-points): 13 s on 4 vCPUs (AMD EPYC).", "r²SCAN relaxation (48 atoms, 24 k-points, 5 steps): 15 s on 16 vCPUs (AMD EPYC).", "r²SCAN single point with band energies, 3 runs (48 atoms, 24 k-points): from 8 s (bands at 7 k-points) to 19 s (bands at 60 k-points) on 16 vCPUs (AMD EPYC), summing to 39 s.", "r²SCAN+SOC single point with band energies, 2 runs (48 atoms, 12 k-points): 21 s (bands at 16 k-points) and 29 s (with a search for the band edges over many further k-points) on 16 vCPUs (AMD EPYC).", "Together these used 37 vCPU-minutes."]}}